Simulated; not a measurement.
{"formula": "Rb2Cu2NiCl6", "space_group": "P-1", "property": "band gap", "method": {"name": "HSE06, without phonons or spin–orbit coupling", "program": "dft", "known_error": "In our tests on 44 magnetic insulators of 3d metals, HSE06 missed the measured gap, mostly an edge of absorption, by 0.7 eV on average, and was usually too wide."}, "notes": ["Those differ slightly, which adds to the error of any difference between the runs, and can by itself fail a check.", "Whether the gap is direct is judged in the zone of the magnetic cell, which is twice as large as the crystal's primitive cell and folds its bands.", "Excitations within a partly filled d shell can absorb light far below this gap.", "The remaining notes are on the crystal's structure and ground state.", "r²SCAN binds monovalent Cu in halides too weakly against divalent Cu and the metal, by 0.3 to 0.5 eV for each Cu atom in our tests against measurement. So it makes the real CuCl, CuBr and CuI unstable, and halides with less Cu too stable.", "r²SCAN+U+rVV10 can choose the wrong magnetic order, or give one to a crystal that really has none."], "values": {"band_gap_eV": 3.15, "gap_type": "indirect, but nearly direct", "least_direct_gap_eV": 3.16, "sizes_of_the_largest_moments_within_atomic_spheres_μB": {"Ni": 1.69}}, "structure": {"cell": {"a": 6.341, "b": 6.892, "c": 7.055, "alpha": 61.15, "beta": 78.83, "gamma": 86.3}, "sites": [["Rb", "2i", 0.2393, 0.3576, 0.2901], ["Cu", "2i", 0.484, 0.1117, 0.7943], ["Ni", "1a", 0, 0, 0], ["Cl", "2i", 0.1701, 0.8483, 0.315], ["Cl", "2i", 0.2264, 0.3398, 0.8236], ["Cl", "2i", 0.2721, 0.8466, 0.8145]], "relaxed_in": "r²SCAN+U+rVV10 (U = 2.4 eV on Ni)", "starting_structure": "a calculated one from the Alexandria database"}, "ground_state": {"method": "r²SCAN+U+rVV10", "program": "dft", "energy_above_hull_meV_per_atom": 37, "band_gap_eV": 1.65, "magnetic_order": "antiferromagnetic"}, "notes_on_the_results": {"notes": ["The remaining notes are on the crystal's structure and ground state.", "The crystal's relaxation began in space group C2/m with 11 atoms in the primitive cell, and didn't keep that symmetry."]}, "run_times": {"this_property": ["HSE06 single point with band energies (22 atoms, 18 k-points, bands at 7 k-points, spin-polarised): 2.1 min on 32 vCPUs (Intel Xeon).", "PBEsol+U single point (22 atoms, 6 k-points, spin-polarised): 31 s on 4 vCPUs (Intel Xeon).", "PBEsol+U single point (22 atoms, 6 k-points, spin-polarised): 12 s on 16 vCPUs (Intel Xeon).", "HSE06 single point with band energies, 2 runs (22 atoms, 18 k-points, bands at 7 k-points, spin-polarised): 12 to 27 min each on 32 vCPUs (Intel Xeon).", "PBEsol+U search for the lowest filling of the orbitals (22 atoms, 6 k-points, spin-polarised, light settings): 39 s on 4 vCPUs (Intel Xeon).", "Together these used 22 vCPU-hours."]}}